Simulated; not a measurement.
{"formula": "Fe2C2N3H3F5", "space_group": "C2/c", "property": "phonon spectrum", "method": {"name": "harmonic phonons by finite displacements in r²SCAN", "program": "The DFT code for the forces and phonopy 4.13 for the interpolation, with our own scripts for the force constants and sums", "known_error": "In our tests on crystals that r²SCAN makes magnetic metals, the highest optical frequency at Γ, without any longitudinal shift, was typically 4% from the measured one and at worst 19% (12 crystals), but it gave a stable ferromagnet (hcp Co) a large imaginary mode in two programs."}, "notes": ["The force constants are from frozen waves at 6 distinct wavevectors, on a superlattice that is at least 14 Å across. The softest waves were calculated again with more k-points.", "The electrons are smeared by 0.15 eV, which weakens any anomaly that comes from the Fermi surface.", "The sums over the modes are given whether or not the crystal survives to each temperature, and leave out anharmonicity, thermal expansion, the electrons' part and the spins' part.", "The k-points can move a metal's low modes far: in our tests a denser mesh raised one by half in one metal, and made a large imaginary one real in another.", "An instability that the Fermi surface causes between the calculated wavevectors could be missed, as could a weak one to a uniform strain.", "The Debye temperature is that of a Debye spectrum with the same mean frequency, and can lie far from the usual one, which rests on the sound waves.", "The dispersion's lines are in the reciprocal axes of the conventional cell, and run from Γ up to the wave that doubles the primitive cell. A point with * is interpolated, which is least sure for the lowest branches, and can make a real mode imaginary.", "Wavevectors q are in the reciprocal axes of the conventional cell.", "The remaining notes are on the crystal's structure and ground state.", "Without a U, r²SCAN can turn an insulating oxide or halide with moments into a metal.", "r²SCAN can give a metal moments that are too large, or that the real one lacks, and can choose the wrong order."], "caution": "Some of these results are doubtful; see the notes after them.", "structure": {"cell": {"a": 11.699, "b": 9.462, "c": 7.479, "beta": 129.09}, "sites": [["Fe", "4a", 0, 0, 0], ["Fe", "4c", 0.25, 0.25, 0], ["C", "8f", 0.1177, 0.4552, 0.3818], ["N", "4e", 0, 0.3695, 0.25], ["N", "8f", 0.0755, 0.4122, 0.8345], ["H", "4e", 0, 0.2613, 0.25], ["H", "8f", 0.2294, 0.4193, 0.5071], ["F", "4e", 0, 0.076, 0.25], ["F", "8f", 0.1503, 0.139, 0.7091], ["F", "8f", 0.1522, 0.1386, 0.0878]], "relaxed_in": "r²SCAN", "starting_structure": "a measured one from the Crystallography Open Database"}, "values": {"has_imaginary_modes": null, "highest_frequency_cm-1": 3324, "optical_frequencies_at_gamma_cm-1": [68, 72, 80, 87, 96, 101, 106, 114, 126, 132, 134, 135, 142, 151, 151, 159, 163, 166, 172, 180, 181, 188, 190, 192, 195, 208, 209, 218, 223, 230, 235, 245, 246, 249, 278, 300, 314, 332, 342, 349, 363, 366, 373, 389, 435, 443, 459, 479, 481, 496, 497, 638, 642, 690, 696, 840, 849, 850, 854, 881, 890, 968, 971, 1007, 1011, 1053, 1055, 1158, 1162, 1186, 1194, 1247, 1249, 1322, 1325, 1442, 1445, 1544, 1545, 1561, 1565, 3288, 3289, 3290, 3294, 3319, 3319], "frequencies_at_zone_boundary_cm-1": {"q = (1/2, 1/2, 1/2)": [27, 62, 66, 70, 77, 85, 94, 95, 99, 106, 120, 121, 125, 130, 142, 144, 146, 147, 152, 162, 167, 174, 178, 186, 192, 199, 211, 213, 227, 229, 231, 232, 234, 239, 247, 253, 264, 264, 281, 286, 305, 310, 355, 373, 373, 382, 392, 436, 440, 472, 474, 481, 489, 490, 640, 642, 692, 693, 840, 849, 851, 852, 882, 888, 968, 970, 1008, 1009, 1054, 1054, 1158, 1162, 1185, 1194, 1247, 1248, 1323, 1325, 1441, 1447, 1543, 1546, 1563, 1563, 3288, 3289, 3290, 3294, 3319, 3319], "q = (1/2, 1/2, 0)": [38, 66, 71, 72, 76, 83, 83, 88, 97, 108, 117, 123, 126, 128, 133, 144, 150, 154, 161, 163, 168, 173, 174, 181, 184, 201, 203, 210, 213, 218, 220, 229, 235, 240, 241, 260, 268, 273, 287, 296, 298, 321, 346, 359, 365, 383, 433, 433, 449, 454, 474, 480, 488, 497, 638, 645, 691, 694, 842, 843, 853, 854, 883, 887, 969, 969, 1009, 1009, 1053, 1054, 1159, 1161, 1190, 1191, 1247, 1247, 1323, 1325, 1444, 1444, 1545, 1545, 1561, 1564, 3288, 3288, 3293, 3293, 3315, 3324], "q = (1, 0, 1/2)": [46, 46, 75, 75, 78, 78, 93, 93, 110, 110, 117, 117, 132, 132, 141, 141, 151, 151, 158, 158, 160, 160, 186, 186, 202, 202, 217, 217, 219, 219, 231, 231, 240, 240, 250, 250, 267, 267, 289, 289, 303, 303, 356, 356, 379, 379, 391, 391, 470, 470, 481, 481, 489, 489, 642, 642, 692, 692, 843, 843, 853, 853, 885, 885, 969, 969, 1009, 1009, 1054, 1054, 1160, 1160, 1191, 1191, 1248, 1248, 1324, 1324, 1444, 1444, 1545, 1545, 1563, 1563, 3288, 3288, 3293, 3293, 3318, 3318], "q = (1, 0, 0)": [49, 51, 57, 59, 77, 89, 99, 100, 104, 110, 115, 117, 126, 127, 140, 147, 148, 162, 163, 165, 166, 167, 179, 188, 189, 198, 199, 209, 215, 217, 223, 234, 242, 256, 263, 269, 271, 279, 283, 292, 301, 305, 306, 326, 357, 431, 434, 439, 451, 457, 457, 480, 487, 488, 636, 646, 691, 692, 840, 849, 850, 853, 883, 886, 969, 970, 1007, 1010, 1054, 1055, 1159, 1162, 1186, 1192, 1247, 1248, 1324, 1324, 1442, 1446, 1543, 1546, 1562, 1564, 3288, 3289, 3290, 3295, 3319, 3320], "q = (0, 0, 1/2)": [53, 53, 68, 68, 72, 72, 98, 98, 114, 114, 120, 120, 126, 126, 142, 142, 147, 147, 154, 154, 170, 170, 177, 177, 192, 192, 213, 213, 218, 218, 233, 233, 238, 238, 252, 252, 269, 269, 286, 286, 296, 296, 371, 371, 378, 378, 430, 430, 447, 447, 475, 475, 490, 490, 642, 642, 692, 692, 843, 843, 854, 854, 885, 885, 969, 969, 1009, 1009, 1054, 1054, 1160, 1160, 1190, 1190, 1247, 1247, 1324, 1324, 1444, 1444, 1545, 1545, 1563, 1563, 3288, 3288, 3293, 3293, 3318, 3318]}, "dispersion_cm-1": {"(ζ, 0, 0)": {"ζ = 0": [0, 0, 0, 68, 72, 80, 87, 96, 101, 106, 114, 126, 132, 134, 135, 142, 151, 151, 159, 163, 166, 172, 180, 181, 188, 190, 192, 195, 208, 209, 218, 223, 230, 235, 245, 246, 249, 278, 300, 314, 332, 342, 349, 363, 366, 373, 389, 435, 443, 459, 479, 481, 496, 497, 638, 642, 690, 696, 839, 849, 850, 855, 881, 890, 968, 971, 1007, 1011, 1053, 1055, 1158, 1163, 1186, 1194, 1247, 1249, 1322, 1325, 1442, 1445, 1544, 1545, 1561, 1565, 3288, 3289, 3290, 3294, 3319, 3319], "ζ = 1/2*": [32, 57, 66, 69, 87, 91, 92, 99, 106, 107, 110, 115, 123, 123, 127, 149, 150, 152, 157, 158, 169, 176, 181, 183, 198, 198, 202, 206, 213, 219, 220, 229, 230, 234, 241, 245, 258, 274, 292, 305, 320, 327, 337, 347, 356, 402, 411, 435, 450, 457, 481, 484, 488, 489, 637, 645, 691, 694, 842, 843, 852, 855, 884, 887, 969, 969, 1009, 1009, 1053, 1055, 1159, 1161, 1190, 1191, 1247, 1247, 1323, 1325, 1444, 1444, 1545, 1545, 1561, 1564, 3288, 3288, 3293, 3293, 3319, 3319], "ζ = 1": [49, 51, 57, 59, 77, 89, 99, 100, 104, 110, 115, 117, 126, 127, 140, 147, 148, 162, 163, 165, 166, 167, 179, 188, 189, 198, 199, 209, 215, 217, 223, 234, 242, 256, 263, 269, 271, 279, 283, 292, 301, 305, 306, 326, 357, 431, 434, 439, 451, 457, 457, 480, 487, 488, 636, 646, 691, 692, 840, 849, 850, 853, 883, 886, 969, 970, 1007, 1010, 1054, 1055, 1159, 1162, 1186, 1192, 1247, 1248, 1324, 1324, 1442, 1446, 1543, 1546, 1562, 1564, 3288, 3289, 3290, 3295, 3319, 3320]}, "(0, ζ, 0)": {"ζ = 0": [0, 0, 0, 68, 72, 80, 87, 96, 101, 106, 114, 126, 132, 134, 135, 142, 151, 151, 159, 163, 166, 172, 180, 181, 188, 190, 192, 195, 208, 209, 218, 223, 230, 235, 245, 246, 249, 278, 300, 314, 332, 342, 349, 363, 366, 373, 389, 435, 443, 459, 479, 481, 496, 497, 638, 642, 690, 696, 839, 849, 850, 855, 881, 890, 968, 971, 1007, 1011, 1053, 1055, 1158, 1163, 1186, 1194, 1247, 1249, 1322, 1325, 1442, 1445, 1544, 1545, 1561, 1565, 3288, 3289, 3290, 3294, 3319, 3319], "ζ = 1/2*": [50, 52, 56, 74, 79, 81, 86, 91, 99, 108, 118, 120, 122, 128, 132, 140, 151, 162, 165, 166, 166, 168, 176, 182, 191, 194, 202, 206, 215, 222, 225, 225, 232, 237, 240, 249, 259, 273, 290, 311, 317, 329, 332, 346, 358, 402, 411, 435, 450, 459, 479, 484, 486, 490, 637, 644, 691, 694, 840, 850, 850, 854, 881, 889, 968, 970, 1008, 1009, 1053, 1055, 1158, 1163, 1185, 1194, 1247, 1248, 1323, 1325, 1441, 1447, 1543, 1546, 1561, 1564, 3288, 3289, 3290, 3295, 3315, 3324], "ζ = 1": [49, 51, 57, 59, 77, 89, 99, 100, 104, 110, 115, 117, 126, 127, 140, 147, 148, 162, 163, 165, 166, 167, 179, 188, 189, 198, 199, 209, 215, 217, 223, 234, 242, 256, 263, 269, 271, 279, 283, 292, 301, 305, 306, 326, 357, 431, 434, 439, 451, 457, 457, 480, 487, 488, 636, 646, 691, 692, 840, 849, 850, 853, 883, 886, 969, 970, 1007, 1010, 1054, 1055, 1159, 1162, 1186, 1192, 1247, 1248, 1324, 1324, 1442, 1446, 1543, 1546, 1562, 1564, 3288, 3289, 3290, 3295, 3319, 3320]}, "(0, 0, ζ)": {"ζ = 0": [0, 0, 0, 68, 72, 80, 87, 96, 101, 106, 114, 126, 132, 134, 135, 142, 151, 151, 159, 163, 166, 172, 180, 181, 188, 190, 192, 195, 208, 209, 218, 223, 230, 235, 245, 246, 249, 278, 300, 314, 332, 342, 349, 363, 366, 373, 389, 435, 443, 459, 479, 481, 496, 497, 638, 642, 690, 696, 839, 849, 850, 855, 881, 890, 968, 971, 1007, 1011, 1053, 1055, 1158, 1163, 1186, 1194, 1247, 1249, 1322, 1325, 1442, 1445, 1544, 1545, 1561, 1565, 3288, 3289, 3290, 3294, 3319, 3319], "ζ = 1/4*": [39, 41, 57, 72, 73, 77, 87, 94, 108, 112, 115, 120, 124, 132, 138, 143, 145, 147, 155, 166, 169, 171, 178, 183, 187, 199, 201, 202, 211, 220, 226, 226, 229, 230, 242, 253, 255, 271, 289, 302, 323, 329, 346, 367, 368, 391, 412, 419, 451, 454, 476, 479, 493, 494, 639, 642, 691, 695, 840, 846, 852, 854, 882, 889, 968, 970, 1008, 1010, 1053, 1055, 1158, 1162, 1187, 1193, 1247, 1248, 1323, 1325, 1443, 1445, 1544, 1545, 1562, 1564, 3288, 3289, 3291, 3294, 3319, 3319], "ζ = 1/2": [53, 53, 68, 68, 72, 72, 98, 98, 114, 114, 120, 120, 126, 126, 142, 142, 147, 147, 154, 154, 170, 170, 177, 177, 192, 192, 213, 213, 218, 218, 233, 233, 238, 238, 252, 252, 269, 269, 286, 286, 296, 296, 371, 371, 378, 378, 430, 430, 447, 447, 475, 475, 490, 490, 642, 642, 692, 692, 843, 843, 854, 854, 885, 885, 969, 969, 1009, 1009, 1054, 1054, 1160, 1160, 1190, 1190, 1247, 1247, 1324, 1324, 1444, 1444, 1545, 1545, 1563, 1563, 3288, 3288, 3293, 3293, 3318, 3318]}}, "density_of_states": {"bin_width_cm-1": 200, "percent_of_modes": [29, 22, 9, 4, 9, 9, 4, 7, 0, 0, 0, 0, 0, 0, 0, 0, 7]}, "mean_frequency_cm-1": 723, "mean_frequency_by_element_cm-1": {"Fe": 242, "C": 893, "N": 740, "H": 1686, "F": 260}, "debye_temperature_of_the_mean_frequency_K": 1387, "widest_gap_cm-1": 1723, "branch_groups": [{"branches": 54, "range_cm-1": [0, 497], "kinetic_energy_percent": {"F": 56, "Fe": 22, "N": 13}}, {"branches": 2, "range_cm-1": [636, 646], "kinetic_energy_percent": {"N": 39, "H": 32, "C": 28}}, {"branches": 2, "range_cm-1": [690, 696], "kinetic_energy_percent": {"N": 73, "H": 14, "C": 13}}, {"branches": 4, "range_cm-1": [839, 855], "kinetic_energy_percent": {"H": 74, "C": 23}}, {"branches": 2, "range_cm-1": [881, 890], "kinetic_energy_percent": {"H": 75, "C": 16}}, {"branches": 2, "range_cm-1": [968, 971], "kinetic_energy_percent": {"N": 58, "C": 27, "H": 14}}, {"branches": 2, "range_cm-1": [1007, 1011], "kinetic_energy_percent": {"N": 64, "C": 25, "H": 10}}, {"branches": 2, "range_cm-1": [1053, 1055], "kinetic_energy_percent": {"N": 86}}, {"branches": 2, "range_cm-1": [1158, 1163], "kinetic_energy_percent": {"H": 55, "C": 25, "N": 20}}, {"branches": 2, "range_cm-1": [1185, 1194], "kinetic_energy_percent": {"H": 59, "N": 25, "C": 16}}, {"branches": 2, "range_cm-1": [1247, 1249], "kinetic_energy_percent": {"H": 64, "N": 20, "C": 15}}, {"branches": 2, "range_cm-1": [1322, 1325], "kinetic_energy_percent": {"N": 45, "C": 40, "H": 15}}, {"branches": 2, "range_cm-1": [1441, 1447], "kinetic_energy_percent": {"C": 41, "N": 40, "H": 18}}, {"branches": 2, "range_cm-1": [1543, 1546], "kinetic_energy_percent": {"H": 39, "N": 35, "C": 26}}, {"branches": 2, "range_cm-1": [1561, 1565], "kinetic_energy_percent": {"C": 58, "N": 22, "H": 20}}, {"branches": 4, "range_cm-1": [3288, 3295], "kinetic_energy_percent": {"H": 91}}, {"branches": 2, "range_cm-1": [3315, 3324], "kinetic_energy_percent": {"H": 91}}], "zero_point_energy_meV_per_atom": 134.5, "vibrational_free_energy_meV_per_atom": {"50 K": 134, "100 K": 133, "200 K": 124, "298 K": 109, "600 K": 34, "1000 K": -110}, "vibrational_entropy_J_per_K_mol_atoms": {"50 K": 1.5, "100 K": 5.1, "200 K": 11.9, "298 K": 17.3, "600 K": 29.3, "1000 K": 39.9}, "isochoric_heat_capacity_J_per_K_mol_atoms": {"50 K": 3.1, "100 K": 7.4, "200 K": 12.1, "298 K": 14.8, "600 K": 19.4, "1000 K": 21.9}, "isochoric_specific_heat_at_298_K_J_per_g_K": 0.804, "mean_on_site_force_constant_N_per_m": {"Fe": 241, "C": 903, "N": 709, "H": 241, "F": 96}, "rms_displacement_along_one_axis_at_298_K_Å": null, "rms_displacement_along_one_axis_at_0_K_Å": null, "rms_displacement_by_axis_at_298_K_Å": null}, "ground_state": {"method": "r²SCAN", "program": "dft", "energy_above_hull_meV_per_atom": 98, "magnetic_order": "antiferromagnetic"}, "notes_on_the_results": {"notes": ["The zone's boundary is listed only where a wave doubles the cell. The softest mode there has 33% of its kinetic energy on F, 32% on Fe, 18% on C and 13% on N. H moves furthest.", "A mode at Γ or on the zone's boundary is too soft, beside the calculation's noise, to be sure of its frequency or that it's real, so the displacements are unsettled and may be far off, and the sums at 50 to 200 K are less sure than the rest.", "The forces are those of its calculated antiferromagnetic order at 0 K.", "The remaining notes are on the crystal's structure and ground state.", "The crystal's relaxation began in space group Imma with 30 atoms in the primitive cell, and didn't keep that symmetry.", "The ground state's Fermi level lies about 0.3 eV above a gap of about 1.5 eV, with 2 electrons between them for every 30 atoms."]}, "run_times": {"this_property": ["r²SCAN single point, 388 runs (spin-polarised): from 55 s (30 atoms, 128 k-points) to 13 min (60 atoms, 144 k-points) on 16 vCPUs, summing to 23 h.", "phonopy, phonon spectrum and thermal properties from given force constants (30 atoms): 4 s on 4 vCPUs (AMD EPYC).", "phonopy, phonon density of states from given force constants (30 atoms): 2 s on 4 vCPUs (AMD EPYC).", "phonopy, phonon dispersion from given force constants (30 atoms): 2 s on 4 vCPUs (AMD EPYC).", "Together these used 376 vCPU-hours."]}}